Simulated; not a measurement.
{"formula": "SrSeO4", "space_group": "P2_1/c", "property": "an insulator's quasiparticle gap, as photoemission measures it", "method": {"name": "G₀W₀, starting from the crystal as relaxed in r²SCAN", "program": "dft", "settings": {"start": "HSE06"}, "as_run": ["G₀W₀ from HSE06, by the DFT code, on the structure that r²SCAN relaxed in the DFT code, with the screening's full dependence on frequency and without spin–orbit coupling or phonons."], "by_quantity": ["band gap, least direct gap: G₀W₀ from HSE06"], "in_general": "One step of many-body perturbation theory corrects a starting functional's band edges for screened exchange and correlation. Excitons, phonons and spin–orbit coupling, which usually lower absorption edges, are left out. Started from r²SCAN it averaged 0.1 eV above 24 simple solids' measured gaps, and started from HSE06 0.3, scattering by 0.2. From r²SCAN, shallow filled d levels left gaps too narrow, by 1.4 eV in CuCl and 0.5 in ZnO, probably partly because our basis is incomplete. The DFT code calculates the quasiparticle levels. Our own scripts extrapolate them in plane waves and k-points, interpolate the corrections onto the crystal's denser bands, and for heavy atoms may estimate spin–orbit coupling from its effect in r²SCAN."}, "notes": ["G₀W₀ from HSE06, by the DFT code, on the structure that r²SCAN relaxed in the DFT code, with the screening's full dependence on frequency and without spin–orbit coupling or phonons."], "caution": "Some of these results are doubtful; see the notes after them.", "values": {"band_gap_by_G₀W₀_from_HSE06_in_eV": 7.83, "least_direct_gap_by_G₀W₀_from_HSE06_in_eV": 7.86, "excess_of_the_least_direct_gap_over_the_band_gap_by_G₀W₀_from_HSE06_in_eV": 0.03}, "structure": {"cell": {"a": 6.871, "b": 7.355, "c": 8.665, "beta": 127.03}, "sites": [["Sr", "4e", 0.1787, 0.1567, 0.2795], ["Se", "4e", 0.3085, 0.665, 0.1935], ["O", "4e", 0.1165, 0.6621, 0.6148], ["O", "4e", 0.1913, 0.5047, 0.2469], ["O", "4e", 0.3287, 0.6099, 0.0194], ["O", "4e", 0.4108, 0.2152, 0.1241]], "relaxed_in": "r²SCAN", "starting_structure": "a measured one from the Crystallography Open Database"}, "notes_on_the_results": {"notes": ["Band gap by G₀W₀: 7.83 eV, indirect, from the zone-boundary point k = (0.5, 0, 0) to Γ. The least direct gap is 7.86 eV, at Γ. Other k-points, in another valley or along a flat band, lie so near an edge in energy that whether the gap is direct is too close to tell. Taken at face value, the valence band is 0.03 eV lower at Γ than at the zone-boundary point k = (0.5, 0, 0). Here k is in the reciprocal axes of the conventional cell.", "In HSE06, G₀W₀'s two edge states lie 5.97 eV apart. With bare exact exchange in place of HSE06's exchange and correlation they would lie 15.2 eV apart, so screening takes back 7.3 eV. The quasiparticles' weights Z are 0.81 at the top and 0.86 at the bottom.", "Convergence: 20 k-points, with the screening and the empty bands cut off at 100 eV, give an unconverged 7.62 eV. Extrapolating the mesh, from 8 and 20 points, changes that by −0.01 eV. Extrapolating the basis, by runs with harder PAW files and cutoffs of up to 260 eV on a coarser mesh, from r²SCAN, and by a remainder that is fitted to higher cutoffs in small cells, changes it by +0.22 eV. An edge lies between the mesh's points, where the correction is interpolated. The numerical error is about ±0.07 eV, mostly from the basis.", "Spin–orbit coupling changes r²SCAN's gap by under 0.02 eV."], "on_the_method": {"caveats": ["An edge lies between the mesh's points, where the correction is interpolated. The numerical error is about ±0.07 eV, mostly from the basis."], "uncertainty_of_the_calculation": {"band gap": "0.07 eV"}}}, "run_times": {"this_calculation": ["G₀W₀@HSE06 quasiparticle energies with their ground state (24 atoms, 2×2×2 k-mesh, 894 bands, 100 eV screening cutoff): 69 s on 16 vCPUs (Intel Xeon).", "G₀W₀@HSE06 quasiparticle energies with their ground state (24 atoms, 20 k-points, 894 bands, 100 eV screening cutoff): 35 s on 60 vCPUs (AMD EPYC).", "G₀W₀@r²SCAN quasiparticle energies with their ground state, 3 runs (24 atoms, 2 k-points): from 14 s (894 bands, 100 eV screening cutoff) to 67 s (1,782 bands, 165 eV screening cutoff) on 4 vCPUs (AMD EPYC), summing to 1.8 min.", "G₀W₀@r²SCAN quasiparticle energies with their ground state (24 atoms, 2 k-points, 3,428 bands, 260 eV screening cutoff): 1.9 min on 16 vCPUs (Intel Xeon).", "r²SCAN single point with band energies (24 atoms, 36 k-points, bands at 5 k-points): 12 s on 4 vCPUs (AMD EPYC).", "r²SCAN+SOC single point with band energies (24 atoms, 36 k-points, with a search for the band edges over many further k-points): 43 s on 16 vCPUs (Intel Xeon).", "Together these used 1.7 vCPU-hours."]}}